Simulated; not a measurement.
{"formula": "La2PdPt", "space_group": "Amm2", "property": "plasma frequency and Fermi velocity", "method": {"name": "r²SCAN", "program": "The DFT code and BoltzTraP2 26.3.1", "known_error": "In our tests on 28 metals, its plasma frequencies missed the measured ones by 13% in the median and were mostly too high, most of all in the magnets Fe and FeSn, at 1.7 and 2.6 times the measured."}, "notes": ["BoltzTraP2 interpolated the bands from 335 irreducible k-points. The sums over the Fermi surface are at 300 K, without spin–orbit coupling. The plasma frequency is Drude's, unscreened. All electrons are taken to have one mean free path λ, which isn't calculated. Correlations that make electrons heavier are left out."], "structure": {"cell": {"a": 4.595, "b": 3.984, "c": 11.11}, "sites": [["La", "2a", 0, 0, 0], ["La", "2b", 0.5, 0, 0.2697], ["Pd", "2a", 0, 0, 0.7237], ["Pt", "2b", 0.5, 0, 0.5447]], "relaxed_in": "r²SCAN", "starting_structure": "a calculated one from the Open Quantum Materials Database"}, "values": {"plasma_frequency_eV": 4.84, "rms_fermi_velocity_1e5_m_per_s": 5.64, "resistivity_times_mean_free_path_1e-16_ohm_m2": 12.2, "lowest_plasma_frequency_eV": 4.07, "highest_plasma_frequency_eV": 5.47, "resistivity_times_mean_free_path_along_best_axis_1e-16_ohm_m2": 9.5, "resistivity_times_mean_free_path_along_worst_axis_1e-16_ohm_m2": 17.2}, "ground_state": {"method": "r²SCAN", "program": "dft", "energy_above_hull_meV_per_atom": 0, "magnetic_order": "none"}, "notes_on_the_results": {"notes": ["The plasma frequency is 5.47 eV along a, 4.88 along b and 4.07 along c, with a root mean square of 4.84. On their own k-mesh, these sums have 0.72 states per eV and atom at the Fermi level.", "The resistivity times λ is 9.50 × 10⁻¹⁶ Ω m² along a, 12.2 along b and 17.2 along c, with a harmonic mean of 12.2."]}, "run_times": {"this_property": ["r²SCAN single point with band energies, 3 runs (4 atoms, 480 k-points): from 24 s (bands at 136 k-points) to 29 s (bands at 320 k-points) on 4 vCPUs (AMD EPYC), summing to 82 s.", "BoltzTraP2, band interpolation and Boltzmann transport, 2 runs (4 atoms, 4 bands): 4 s (136 irreducible k-points) and 5 s (335 irreducible k-points) on 4 vCPUs (Intel Xeon).", "Together these used 6.1 vCPU-minutes."]}}